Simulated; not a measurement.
{"formula": "Y2InTe4", "space_group": "Fd-3m", "property": "relaxed structure and formation energy", "method": {"name": "r²SCAN+rVV10", "program": "dft"}, "notes": ["A learned potential took the relaxation's first steps, and DFT finished it. No distortion of lower symmetry was looked for, except any that an order of spins or orbitals brings, so the crystal may be unstable against one.", "The values with spin–orbit coupling rest on a further run, with no atom moved. All the others leave it out.", "The hull is built from a list of measured and predicted phases of these elements, in the same method. Most of those were relaxed by a learned potential and then loosely by DFT, which in a few left the potential's cell as it was.", "In our tests the cohesive energies of 22 transition metals missed by 0.4 eV per atom on average, and a compound carries its elements' errors in proportion.", "The states at the Fermi level are averaged over about 0.1 eV.", "The formation energy is relative to hcp Y (ferromagnetic in r²SCAN+rVV10, unlike the real metal; the moments lower that metal by about 40 meV per Y atom), fcc In and trigonal Te.", "Our list of phases has no other structure of this formula, so none was compared."], "structure": {"origin_choice": 2, "cell": {"a": 12.641}, "sites": [["Y", "16c", 0, 0, 0], ["In", "8b", 0.375, 0.375, 0.375], ["Te", "32e", 0.2427, 0.2427, 0.2427]], "relaxed_in": "r²SCAN+rVV10", "before_relaxation": {"source": "a calculated one from the Alexandria database", "space_group": "Fd-3m", "origin_choice": 2, "cell": {"a": 12.8}, "sites": [["Y", "16c", 0, 0, 0], ["In", "8b", 0.375, 0.375, 0.375], ["Te", "32e", 0.2414, 0.2414, 0.2414]]}}, "values": {"formation_energy_eV_per_atom": -1.247, "energy_above_hull_meV_per_atom": 81, "cohesive_energy_eV_per_atom": 4.3, "band_gap_eV": 0.0, "states_at_fermi_level_per_eV_per_atom": 0.36, "unenhanced_sommerfeld_coefficient_mJ_per_K2_per_mol_of_atoms": 0.84, "density_g_per_cm3": 5.28, "volume_Å3_per_atom": 36.07, "magnetic_order": "none", "formation_energy_with_spin_orbit_eV_per_atom": -1.239, "band_gap_with_spin_orbit_eV": 0.0, "states_at_fermi_level_with_spin_orbit_per_eV_per_atom": 0.36, "dimensions_of_bonding": 3, "is_polar": false, "nearest_neighbours_Å": {"In–Te": 2.9, "Y–Te": 3.07}, "neighbours": {"Y": "6 Te at 3.07 Å [YTe₆ octahedron, angles 87 to 93°]", "In": "4 Te at 2.90 Å [InTe₄ tetrahedron]", "Te": "1 In at 2.90 Å and 3 Y at 3.07 Å"}, "lowest_mixture_of_other_formulas": [{"formula": "Y2Te3", "space_group": "Fddd", "share_of_atoms": 0.714, "formation_energy_eV_per_atom": -1.685, "structure_is_from": "the Materials Project"}, {"formula": "InTe", "space_group": "R3m", "share_of_atoms": 0.286, "formation_energy_eV_per_atom": -0.439, "structure_is_by_analogy": true}], "energy_above_that_mixture_meV_per_atom": 81}, "notes_on_the_results": {"notes": ["Through its 6 Te, Y shares edges with 6 Y, and corners with 6 In. Through its 4 Te, In shares corners with 12 Y.", "No lower state came from starting with parallel or opposed spins."], "on_the_method": {"known_error": "On compounds with a large volume per atom in our tests, it missed measured formation enthalpies by 0.06 eV per atom and volumes by 1.7% on average. Its competing phases and elements may have used any of our builds. Put on one zero, their energies agreed within 0.13 meV per atom in nine of ten, but about one magnetic run in fifty ended in another state."}}, "run_times": {"relaxation_and_ground_state": ["The learned potential PET-MAD, first guess at the structure, which DFT may not use (14 atoms): 11 s on 4 vCPUs (AMD EPYC).", "r²SCAN+rVV10 single point, 6 runs (14 atoms): from 9 s (4×4×4 k-mesh, light settings) to 21 s (16 k-points, spin-polarised) on 4 vCPUs (AMD EPYC), summing to 92 s.", "r²SCAN+rVV10 single point (28 atoms, 32 k-points, spin-polarised, light settings): 19 s on 16 vCPUs (Intel Xeon).", "r²SCAN+rVV10 relaxation, 2 runs (14 atoms): 8 s (6×6×6 k-mesh, 2 steps) and 10 s (4×4×4 k-mesh, 5 steps) on 16 vCPUs (AMD EPYC).", "r²SCAN+rVV10 single point with band energies (14 atoms, 5×5×5 k-mesh, bands at 32 k-points): 9 s on 16 vCPUs (AMD EPYC).", "r²SCAN+rVV10 single point with density of states (14 atoms, 4×4×4 k-mesh, 8×8×8 k-mesh for the density of states): 9 s on 16 vCPUs (AMD EPYC).", "r²SCAN+rVV10+SOC single point with density of states (14 atoms, 4×4×4 k-mesh, 8×8×8 k-mesh for the density of states): 25 s on 16 vCPUs (AMD EPYC).", "Together these used 28 vCPU-minutes."]}}